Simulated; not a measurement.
{"formula": "SrMgCo(PO4)2", "space_group": "P-1", "property": "relaxed structure and formation energy", "method": {"name": "r²SCAN+U (U = 2.3 eV on Co)", "program": "dft", "known_error": "On oxides and halides with a U in our tests, it missed measured formation enthalpies by 0.03 eV per atom and volumes by 1% on average. Its competing phases and elements may have used one too. Put on one zero, their energies agreed within 0.13 meV per atom in nine of ten, but about one magnetic run in fifty ended in another state."}, "notes": ["A learned potential took the relaxation's first steps, and DFT finished it. No distortion of lower symmetry was looked for, except any that an order of spins or orbitals brings, so the crystal may be unstable against one.", "The hull is built from a list of measured and predicted phases of these elements, in the same method. Most of those were relaxed by a learned potential and then loosely by DFT, which in a few left the potential's cell as it was.", "The energies of the metals with a U, and of O₂, F₂ and Cl₂, each have a shift that is fitted to measured formation enthalpies.", "A label such as P1 counts that element's sites, in the structure's order.", "Our list of phases has no other structure of this formula, so none was compared.", "Its gap is called direct or indirect in the zone of the magnetic cell, which is twice as large as the crystal's primitive cell and folds its bands.", "In our tests on oxides, the gap in r²SCAN with a U missed measured ones by 0.5 eV on average, and was about as often too wide as too narrow.", "r²SCAN+U can choose the wrong magnetic order, or give one to a crystal that really has none."], "caution": "Some of these results are doubtful; see the notes after them.", "values": {"formation_energy_eV_per_atom": -2.743, "energy_above_hull_meV_per_atom": 9, "band_gap_eV": 3.67, "gap_is_direct": true, "least_direct_gap_eV": 3.67, "density_g_per_cm3": 3.91, "volume_Å3_per_atom": 11.78, "magnetic_order": "antiferromagnetic", "kind_of_order_is_decided_in_this_method": true, "net_moment_μB_per_formula_unit": 0.0, "dimensions_of_bonding": 3, "is_polar": false, "nearest_neighbours_Å": {"P–O": 1.51, "Co–O": 1.97, "Mg–O": 2.01, "Sr–O": 2.52}, "neighbours": {"Sr": "8 O at 2.52 to 2.86 Å [1 more O at 3.35 Å]", "Mg": "6 O (4 at 2.01 to 2.06 and 2 at 2.33 to 2.56 Å) [MgO₆ octahedron, uneven bonds, angles 66 to 112°]", "Co": "6 O at 1.97 to 2.31 Å [CoO₆ octahedron, uneven bonds, angles 68 to 105°]", "P1 and P2": "4 O at 1.51 to 1.57 Å", "O1": "1 P at 1.56 Å, 1 Co at 1.97 Å and 1 Mg at 2.03 Å", "O2": "1 P at 1.55 Å, 2 Co at 2.11 and 2.14 Å and 1 Sr at 2.86 Å", "O3": "1 P at 1.54 Å, 1 Mg at 2.01 Å and 1 Sr at 2.68 Å", "O4": "1 P at 1.53 Å, 1 Co at 2.02 Å (P–O–Co 121°) and 1 Sr at 2.52 Å", "O5": "1 P at 1.51 Å and 2 Sr at 2.52 and 2.69 Å", "O6": "1 P at 1.55 Å, 1 Mg at 2.33 Å and 2 Sr at 2.54 and 2.65 Å", "O7": "1 P at 1.57 Å, 1 Mg at 2.06 Å, 1 Co at 2.13 Å and 1 Sr at 2.75 Å", "O8": "1 P at 1.56 Å, 2 Mg at 2.04 and 2.56 Å and 1 Co at 2.31 Å"}, "shortest_distances_of_other_pairs_Å": {"Mg–P": 2.74, "Co–Co": 3.01, "Mg–Co": 3.32, "Sr–Co": 3.39, "Mg–Mg": 3.53, "Sr–Mg": 3.59}, "lowest_mixture_of_other_formulas": [{"formula": "Sr2Co(PO4)2", "space_group": "P2_1/c", "share_of_atoms": 0.5, "formation_energy_eV_per_atom": -2.855, "structure_is_from": "the Materials Project"}, {"formula": "Mg3(PO4)2", "space_group": "P2_1/c", "share_of_atoms": 0.25, "formation_energy_eV_per_atom": -2.946, "structure_is_from": "the Materials Project"}, {"formula": "MgCo2(PO4)2", "space_group": "P2_1/c", "share_of_atoms": 0.25, "formation_energy_eV_per_atom": -2.353, "structure_is_from": "the Materials Project"}], "energy_above_that_mixture_meV_per_atom": 9}, "structure": {"cell": {"a": 5.5, "b": 6.748, "c": 9.223, "alpha": 110.5, "beta": 101.31, "gamma": 97.89}, "sites": [["Sr", "2i", 0.241, 0.199, 0.4428], ["Mg", "2i", 0.496, 0.4036, 0.1549], ["Co", "2i", 0.1348, 0.8503, 0.0568], ["P", "2i", 0.1101, 0.574, 0.2617], ["P", "2i", 0.3449, 0.0259, 0.8017], ["O", "2i", 0.1226, 0.4108, 0.0965], ["O", "2i", 0.1205, 0.9493, 0.8628], ["O", "2i", 0.1462, 0.4807, 0.7023], ["O", "2i", 0.1549, 0.8033, 0.2635], ["O", "2i", 0.2499, -0.0001, 0.6292], ["O", "2i", 0.3379, 0.5481, 0.3763], ["O", "2i", 0.4544, 0.1159, 0.1874], ["O", "2i", 0.4877, 0.2625, 0.9181]], "relaxed_in": "r²SCAN+U (U = 2.3 eV on Co)", "before_relaxation": {"source": "a calculated one from the Materials Project", "space_group": "P-1", "cell": {"a": 5.531, "b": 6.935, "c": 9.374, "alpha": 110.83, "beta": 101.19, "gamma": 98.54}, "sites": [["Sr", "2i", 0.2462, 0.1973, 0.4473], ["Mg", "2i", 0.4889, 0.3912, 0.1553], ["Co", "2i", 0.1369, 0.8521, 0.0631], ["P", "2i", 0.1067, 0.5734, 0.2623], ["P", "2i", 0.3424, 0.0273, 0.8038], ["O", "2i", 0.1167, 0.4092, 0.0986], ["O", "2i", 0.1171, 0.9511, 0.8648], ["O", "2i", 0.1536, 0.4747, 0.7033], ["O", "2i", 0.1624, 0.8002, 0.2658], ["O", "2i", 0.2451, 0.0031, 0.633], ["O", "2i", 0.3295, 0.546, 0.3785], ["O", "2i", 0.457, 0.113, 0.1898], ["O", "2i", 0.4913, 0.2582, 0.9233]]}}, "notes_on_the_results": {"notes": ["Through its 8 O, Sr shares a face with 1 Co, edges with 2 Sr, 2 Mg and 1 P, and corners with 1 Co and 6 P. Through its 6 O, Mg shares edges with 2 Sr, 1 Mg and 1 P, and corners with 4 Co and 4 P. Through its 6 O, Co shares a face with 1 Sr, edges with 1 Co and 1 P, and corners with 1 Sr, 4 Mg and 4 P. Through its 4 O, P1 shares an edge with 1 Mg, and corners with 4 Sr, 1 Mg and 2 Co. Through its 4 O, P2 shares edges with 1 Sr and 1 Co, and corners with 2 Sr, 3 Mg and 2 Co.", "The formation energy is relative to fcc Sr (ferromagnetic in r²SCAN, unlike the real metal; the moments lower that metal by about 8 meV per Sr atom), hcp Mg, Co's fitted energy, black P (measured enthalpies usually start from red P or else from white P, which lies higher) and O₂'s fitted energy.", "Occupations of the d shells' natural orbitals, out of 1 for each spin, with U = 2.3 eV on Co: Co, majority 1.00 × 3, 0.99 × 2 and minority 1.00, 0.99, 0.13, 0.09, 0.05.", "The electrons with a U may settle in several states, and this is the lowest that a search found in this cell."]}, "run_times": {"relaxation_and_ground_state": ["The learned potential PET-OMat, first guess at the structure, which DFT may not use (26 atoms): 12 s on 4 vCPUs (AMD EPYC).", "r²SCAN+U single point, 29 runs (spin-polarised): from 12 s (26 atoms, 36 k-points, light settings) to 74 s (52 atoms, 80 k-points) on 16 vCPUs (AMD EPYC), summing to 12 min.", "r²SCAN+U single point (26 atoms, 36 k-points, light settings): 14 s on 4 vCPUs (AMD EPYC).", "r²SCAN+U search for the lowest filling of the orbitals (26 atoms, 12 k-points, spin-polarised, light settings): 5.8 min on 4 vCPUs (AMD EPYC).", "r²SCAN+U search for the lowest filling of the orbitals (52 atoms, 8 k-points, spin-polarised, light settings): 30 s on 16 vCPUs (AMD EPYC).", "r²SCAN+U relaxation (26 atoms, 36 k-points, spin-polarised, 7 steps): 30 s on 16 vCPUs (AMD EPYC).", "r²SCAN+U single point with band energies, 2 runs (52 atoms, 80 k-points, spin-polarised): 2.5 min (bands at 46 k-points) and 2.6 min (bands at 107 k-points) on 16 vCPUs (AMD EPYC).", "Together these used 5.1 vCPU-hours."]}}